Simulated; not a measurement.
{"formula": "Sn2SF2", "space_group": "C2/m", "property": "band gap under pressure", "method": {"name": "r²SCAN+rVV10, from cells of slightly less and more volume with the shape and atoms relaxed, at 0 K", "program": "dft", "known_error": "In our tests of r²SCAN on nine mostly stiff crystals without moments, the gap's dE/d ln V was on average 1.0 eV from the measured one and its dE/dP 7 meV per GPa, though a soft crystal's error per GPa can be many times that."}, "notes": ["Its molecules, chains or layers are only weakly bound to one another, so the modulus, and any slope per GPa, is rough.", "The slopes leave out spin–orbit coupling, which can change them.", "The remaining notes are on the crystal's structure and ground state.", "The gap in r²SCAN+rVV10 is typically 20 to 30% too narrow, by our tests."], "structure": {"cell": {"a": 9.154, "b": 7.815, "c": 5.634, "beta": 89.08}, "sites": [["Sn", "4g", 0, 0.2409, 0], ["Sn", "4i", 0.2849, 0, 0.5497], ["S", "4i", 0.1808, 0, 0.1233], ["F", "8j", 0.1286, 0.1885, 0.6412]], "relaxed_in": "r²SCAN+rVV10", "starting_structure": "a calculated one from the Open Quantum Materials Database"}, "values": {"gap_slope_with_pressure_meV_per_GPa": -178, "gap_slope_with_log_volume_eV": 3.96, "least_direct_gap_slope_with_log_volume_eV": 3.17, "hydrostatic_bulk_modulus_GPa": 22.3}, "ground_state": {"method": "r²SCAN+rVV10", "program": "dft", "energy_above_hull_meV_per_atom": 51, "band_gap_eV": 1.68, "band_gap_with_spin_orbit_eV": 1.67, "magnetic_order": "none"}, "notes_on_the_results": {"notes": ["With 2% less and more volume (steps of 0.02 in ln V), and the shape and atoms relaxed, the pressure changes by +0.47 and −0.42 GPa, which is a bulk modulus of 22.3 GPa. Each 1% of volume changes a by 0.39%, b by 0.43% and c by 0.18%, and the angles too.", "The r²SCAN+rVV10 gap changes by −81 meV when squeezed and by +77 meV when stretched, so dE/d ln V is 3.96 eV and dE/dP is −177.9 meV per GPa.", "The least direct gap changes by −63 meV when squeezed and by +64 meV when stretched, so its dE/d ln V is 3.17 eV and its dE/dP is −142.4 meV per GPa."]}, "run_times": {"this_property": ["r²SCAN+rVV10 relaxation in a fixed cell, 7 runs (10 atoms, 180 k-points): from 8 s (1 step) to 17 s (5 steps) on 16 vCPUs, summing to 90 s.", "r²SCAN+rVV10 single point with band energies, 3 runs (10 atoms, 48 k-points, bands at 53 k-points): 16 to 20 s each on 4 vCPUs (Intel Xeon), summing to 55 s.", "Together these used 28 vCPU-minutes."]}}